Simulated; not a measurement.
{"formula": "Ge", "space_group": "P6_3/mmc", "property": "lattice thermal conductivity", "of": {"temperature_K": 600}, "method": {"name": "the phonons' Boltzmann equation with three-phonon, four-phonon and isotope scattering, and wave-like tunnelling between branches, on forces from r²SCAN", "program": "The DFT code, phono3py 4.13 and FourPhonon 1.3, with our own scripts for the force constants", "known_error": "In our test of r²SCAN near 300 K on 44 crystals that are bonded in three dimensions, it lay typically 13% above single crystals' measured values and 50% above polycrystals', and one in ten was off by a factor of 2."}, "notes": ["The conductivity is a mean over directions, for the perfect lattice as it is at 0 K, whether or not that survives to this temperature.", "The force constants were fitted to the forces in 78 randomly displaced supercells.", "The strongest bonds set the cubic forces' share, which says little of a loosely held atom.", "The carriers' medians are weighted by the heat that each mode carries, and that of the free path needn't be the product of the other two. These medians follow whichever modes still carry the heat, so more scattering can raise them.", "Branches are counted from the lowest at each wavevector.", "The phonons' mesh has 1,445 wavevectors, and a listed mode's share of the heat is that of all its equivalent wavevectors together. The modes nearest Γ also stand for the longer waves that the mesh misses, so their shares, and those of the lowest frequencies, depend on the mesh.", "Tunnelling between branches is in the conductivity, and is left out of the shares of the heat and of the medians. Tunnelling isn't calculated again for any figure in grains, with one isotope or without four-phonon scattering.", "The grains' walls are taken to scatter every phonon.", "Wavevectors q are in the reciprocal axes of the conventional cell."], "caution": "The crystal's structure or ground state is in some doubt; see the notes after the results.", "values": {"conductivity_W_per_m_K": 21, "conductivity_by_axis_W_per_m_K": {"a": 22, "b": 22, "c": 18}, "isotopically_pure_conductivity_W_per_m_K": 22, "conductivity_in_100_nm_grains_W_per_m_K": 10, "lattice_thermal_diffusivity_mm2_per_s": 12, "isochoric_heat_capacity_MJ_per_m3_K": 1.78, "heat_carriers": {"median_free_path_nm": 98, "median_speed_km_per_s": 2.8, "median_lifetime_ps": 38, "percent_of_heat_capacity_that_carries_half_the_heat": 1.8}, "frequency_below_which_heat_is_carried_cm-1": {"50%": 60, "90%": 146}, "percent_of_heat_by_frequency_cm-1": {"0 to 25": 11, "25 to 50": 29, "50 to 75": 21, "75 to 100": 15, "100 to 125": 10, "125 to 150": 4, "150 to 175": 3, "175 to 200": 1, "200 to 225": 1, "over 225": 4}, "percent_of_heat_by_branch": {"1": 19, "2": 19, "3": 17, "4": 7, "5": 5, "6": 3, "7 to 24": 31}, "modes_that_carry_the_most_heat": [{"branch": 3, "at": "q = (1/17, 0, 1/5)", "equivalent_wavevectors": 12, "frequency_cm-1": 38, "speed_km_per_s": 5.0, "lifetime_ps": 130, "percent_of_heat": 4.5}, {"branch": 3, "at": "q = (1/17, 0, 0)", "equivalent_wavevectors": 6, "frequency_cm-1": 30, "speed_km_per_s": 5.3, "lifetime_ps": 180, "percent_of_heat": 4.2}, {"branch": 1, "at": "q = (1/17, 0, 1/5)", "equivalent_wavevectors": 12, "frequency_cm-1": 22, "speed_km_per_s": 2.8, "lifetime_ps": 260, "percent_of_heat": 3.0}, {"branch": 1, "at": "q = (1/17, 0, 0)", "equivalent_wavevectors": 6, "frequency_cm-1": 16, "speed_km_per_s": 2.8, "lifetime_ps": 440, "percent_of_heat": 3.0}, {"branch": 2, "at": "q = (1/17, 0, 1/5)", "equivalent_wavevectors": 12, "frequency_cm-1": 25, "speed_km_per_s": 3.2, "lifetime_ps": 180, "percent_of_heat": 2.8}, {"branch": 2, "at": "q = (1/17, 0, 0)", "equivalent_wavevectors": 6, "frequency_cm-1": 17, "speed_km_per_s": 2.9, "lifetime_ps": 400, "percent_of_heat": 2.8}, {"branch": 3, "at": "q = (0, 0, 1/5)", "equivalent_wavevectors": 2, "frequency_cm-1": 28, "speed_km_per_s": 5.4, "lifetime_ps": 210, "percent_of_heat": 1.6}, {"branch": 4, "at": "q = (2/17, 0, 1/5)", "equivalent_wavevectors": 12, "frequency_cm-1": 64, "speed_km_per_s": 5.0, "lifetime_ps": 45, "percent_of_heat": 1.2}], "heat_capacity_weighted_anharmonic_linewidth_percent_of_frequency": 1.0, "cubic_forces_at_classical_thermal_displacements_percent_of_harmonic": 21, "four_phonon_percent_of_heat_carrying_phonons_scattering": 15, "tunnelling_percent_of_conductivity": 1}, "structure": {"cell": {"a": 4.004, "c": 13.144}, "sites": [["Ge", "4e", 0, 0, 0.0932], ["Ge", "4f", "1/3", "2/3", 0.1559]], "relaxed_in": "r²SCAN", "starting_structure": "a calculated one from the Materials Project"}, "ground_state": {"method": "r²SCAN", "program": "dft", "energy_above_hull_meV_per_atom": 8, "magnetic_order": "none"}, "notes_on_the_results": {"notes": ["The conductivity would be 19% higher without four-phonon scattering, and 3% lower in the relaxation-time approximation.", "Our own correction for the longest sound waves, which phono3py's mesh samples poorly, gives 10% of the conductivity.", "A separate calculation of its harmonic spectrum, by frozen waves, found no imaginary mode at its own wavevectors.", "The remaining notes are on the crystal's structure and ground state.", "Another structure of this formula, a measured one (COD 9011999) in space group Fd-3m, lies 7 meV per atom below the crystal.", "In r²SCAN, a gap as narrow as this crystal's is often half the real one, or less."]}, "run_times": {"this_property": ["Drawing of randomly displaced supercells: 1 s on 4 vCPUs (AMD EPYC).", "r²SCAN single point, 82 runs: from 11 s (32 atoms, 24 k-points) to 45 s (40 atoms, 54 k-points) on 16 vCPUs, summing to 26 min.", "phono3py and FourPhonon, phonon Boltzmann transport with three-phonon scattering and randomly sampled four-phonon processes, after a fit of force constants to given forces (8 atoms, 1,445 three-phonon q-points): 4.6 min on 16 vCPUs (AMD EPYC).", "Together these used 8.1 vCPU-hours."]}}